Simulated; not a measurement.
{"formula": "Sc2IrPdIn4", "space_group": "Amm2", "property": "relaxed structure and formation energy", "method": {"name": "r²SCAN", "program": "dft", "known_error": "On alloys and other crystals with few anions or none in our tests, it missed measured formation enthalpies by 0.05 eV per atom and volumes by 1.5% on average. Its competing phases and elements may have used any of our builds. Put on one zero, their energies agreed within 0.13 meV per atom in nine of ten, but about one magnetic run in fifty ended in another state."}, "notes": ["A learned potential took the relaxation's first steps, and DFT finished it. No distortion of lower symmetry was looked for, except any that an order of spins or orbitals brings, so the crystal may be unstable against one.", "The values with spin–orbit coupling rest on a further run, with no atom moved. All the others leave it out.", "The hull is built from a list of measured and predicted phases of these elements, in the same method. Most of those were relaxed by a learned potential and then loosely by DFT, which in a few left the potential's cell as it was.", "In our tests the cohesive energies of 22 transition metals missed by 0.4 eV per atom on average, and a compound carries its elements' errors in proportion.", "The states at the Fermi level are averaged over about 0.1 eV.", "A label such as Sc1 counts that element's sites, in the structure's order.", "Our list of phases has no other structure of this formula, so none was compared."], "structure": {"cell": {"a": 7.748, "b": 4.206, "c": 10.058}, "sites": [["Sc", "2a", 0, 0, 0], ["Sc", "2b", 0.5, 0, 0.1462], ["Ir", "2a", 0, 0, 0.3001], ["Pd", "2b", 0.5, 0, 0.8591], ["In", "4c", 0.201, 0, 0.7153], ["In", "4c", 0.2996, 0, 0.4398]], "relaxed_in": "r²SCAN", "before_relaxation": {"source": "a calculated one from the Open Quantum Materials Database", "space_group": "Amm2", "cell": {"a": 7.353, "b": 4.426, "c": 10.196}, "sites": [["Sc", "2a", 0, 0, 0], ["Sc", "2b", 0.5, 0, 0.145], ["Ir", "2a", 0, 0, 0.2701], ["Pd", "2b", 0.5, 0, 0.8682], ["In", "4c", 0.2057, 0, 0.7071], ["In", "4c", 0.2941, 0, 0.4315]]}}, "values": {"formation_energy_eV_per_atom": -0.596, "energy_above_hull_meV_per_atom": 58, "cohesive_energy_eV_per_atom": 4.21, "band_gap_eV": 0.0, "states_at_fermi_level_per_eV_per_atom": 0.51, "unenhanced_sommerfeld_coefficient_mJ_per_K2_per_mol_of_atoms": 1.2, "density_g_per_cm3": 8.59, "volume_Å3_per_atom": 20.48, "magnetic_order": "none", "formation_energy_with_spin_orbit_eV_per_atom": -0.596, "band_gap_with_spin_orbit_eV": 0.0, "states_at_fermi_level_with_spin_orbit_per_eV_per_atom": 0.51, "dimensions_of_bonding": 3, "is_polar": true, "nearest_neighbours_Å": {"Ir–In": 2.71, "Pd–In": 2.73, "Sc–Pd": 2.89, "Sc–Ir": 2.91}, "neighbours": {"Sc1": "3 Ir (2 at 2.91 and 1 at 3.02 Å) and 10 In (4 at 3.19, 2 at 3.26 and 4 at 3.40 Å)", "Sc2": "3 Pd (1 at 2.89 and 2 at 3.00 Å) and 10 In (4 at 3.21 and 6 at 3.34 Å)", "Ir": "6 In (2 at 2.71 and 4 at 2.75 Å) and 3 Sc (2 at 2.91 and 1 at 3.02 Å)", "Pd": "6 In (2 at 2.73 and 4 at 2.74 Å) and 3 Sc (1 at 2.89 and 2 at 3.00 Å)", "In1": "1 Pd at 2.73 Å, 2 Ir at 2.75 Å, 4 In (1 at 2.87, 1 at 3.11 and 2 at 3.18 Å) and 5 Sc (2 at 3.21, 1 at 3.26 and 2 at 3.40 Å)", "In2": "1 Ir at 2.71 Å, 2 Pd at 2.74 Å, 4 In (1 at 2.87, 1 at 3.10 and 2 at 3.18 Å) and 5 Sc (2 at 3.19 and 3 at 3.34 Å)"}, "lowest_mixture_of_other_formulas": [{"formula": "ScPd2In7", "space_group": "I4/mmm", "share_of_atoms": 0.357, "formation_energy_eV_per_atom": -0.462, "structure_is_by_analogy": true}, {"formula": "Sc3Ir2In4", "space_group": "P-6", "share_of_atoms": 0.321, "formation_energy_eV_per_atom": -0.7, "structure_is_from": "our own calculations"}, {"formula": "ScPdIn2", "space_group": "I4mm", "share_of_atoms": 0.214, "formation_energy_eV_per_atom": -0.673, "structure_is_by_analogy": true}, {"formula": "ScIr", "space_group": "Pm-3m", "share_of_atoms": 0.107, "formation_energy_eV_per_atom": -1.122, "structure_is_from": "the Materials Project"}], "energy_above_that_mixture_meV_per_atom": 58}, "notes_on_the_results": {"notes": ["The formation energy is relative to hcp Sc (ferromagnetic in r²SCAN, unlike the real metal; the moments lower that metal by about 40 meV per Sc atom), fcc Ir, fcc Pd (ferromagnetic in r²SCAN, unlike the real metal; the moments lower that metal by about 10 meV per Pd atom) and tetragonal In.", "No lower state came from starting with parallel or opposed spins."]}, "run_times": {"relaxation_and_ground_state": ["The learned potential PET-MAD, first guess at the structure, which DFT may not use (8 atoms): 11 s on 4 vCPUs (Intel Xeon).", "r²SCAN single point, 8 runs (8 atoms): from 17 s (240 k-points, light settings) to 43 s (240 k-points, spin-polarised, light settings) on 4 vCPUs (Intel Xeon), summing to 4.2 min.", "r²SCAN single point, 4 runs (16 atoms, spin-polarised, light settings): from 12 s (120 k-points) to 39 s (150 k-points) on 16 vCPUs, summing to 87 s.", "r²SCAN relaxation (8 atoms, 240 k-points, 7 steps): 13 s on 16 vCPUs (AMD EPYC).", "r²SCAN single point with band energies (8 atoms, 288 k-points, bands at 244 k-points): 12 s on 16 vCPUs (AMD EPYC).", "r²SCAN single point with density of states (8 atoms, 108 k-points, 864-point k-mesh for the density of states): 45 s on 4 vCPUs (Intel Xeon).", "r²SCAN+SOC single point with density of states (8 atoms, 108 k-points, 864-point k-mesh for the density of states): 37 s on 16 vCPUs (AMD EPYC).", "Together these used 60 vCPU-minutes."]}}